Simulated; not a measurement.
{"formula": "Sr2SF2", "space_group": "P-3m1", "property": "spin–orbit splittings at the band edges", "method": {"name": "r²SCAN with spin–orbit coupling", "program": "dft", "known_error": "In our tests on 11 semiconductors with no atom heavier than tellurium, r²SCAN's split-off energies were typically 5% under the measured ones (in Carrier and Wei, arXiv:cond-mat/0403409), while its gaps are usually too narrow, and its spin splittings have had only one test against measurement (Sakano et al., arXiv:1205.3005)."}, "notes": ["The bands, and so the gap, were made self-consistent with spin–orbit coupling, with no atom moved.", "The crystal has an inversion, which with time reversal keeps every level twofold, so no band's spins are split.", "The remaining notes are on the crystal's structure and ground state.", "The gap in r²SCAN is typically 20 to 30% too narrow, by our tests."], "values": {"r²SCAN_gap_without_the_coupling_eV": 3.91, "r²SCAN_gap_with_the_coupling_eV": 3.88, "valence_top_at": "A", "conduction_bottom_at": "Γ", "valence_spin_splitting_meV": 0, "valence_spin_splitting_coefficient_α_eV_Å": 0, "conduction_spin_splitting_meV": 0, "conduction_spin_splitting_coefficient_α_eV_Å": 0}, "structure": {"cell": {"a": 4.163, "c": 6.891}, "sites": [["Sr", "2d", "1/3", "2/3", 0.2573], ["S", "1a", 0, 0, 0], ["F", "2d", "1/3", "2/3", 0.6189]], "relaxed_in": "r²SCAN", "starting_structure": "a calculated one, made by putting other elements into a structure from the Materials Project or the Crystallography Open Database and relaxing it with the learned potential PET-OMat"}, "ground_state": {"method": "r²SCAN", "program": "dft", "energy_above_hull_meV_per_atom": 27, "magnetic_order": "none"}, "notes_on_the_results": {"notes": ["Without the coupling, neither edge is a threefold level that lies clear of the other bands, so no split-off energy is given."]}, "run_times": {"this_property": ["r²SCAN+SOC single point with band energies (5 atoms, 144 k-points, with a search for the band edges over many further k-points): 6 s on 16 vCPUs (AMD EPYC)."]}}